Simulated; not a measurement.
{"formula": "CaGa2O4", "space_group": "P2_1/c", "property": "large polarons", "method": {"name": "r²SCAN, by Fröhlich's model and Feynman's solution of it, from the band masses, the Born charges and the vibrations at Γ", "program": "dft", "known_error": "In our tests on six simple semiconductors and halides, the electrons' coupling lay within 20% of the value that follows from measurements in five (listed by Devreese, arXiv:cond-mat/0004497) and was half of it in CuCl (whose measured phonon we took from memory), and holes, edges of d or f bands and compounds of Pb, Bi or Po weren't tested."}, "notes": ["Masses are in electron masses, at the polar phonons' energy from each band edge, and α is the Fröhlich coupling. The model leaves out short-range forces, which can trap a carrier whatever its α.", "The remaining notes are on the crystal's structure and ground state.", "The gap in r²SCAN is typically 20 to 30% too narrow, by our tests."], "structure": {"cell": {"a": 7.967, "b": 8.807, "c": 10.588, "beta": 94.86}, "sites": [["Ca", "4e", -0.0009, 0.2127, 0.1297], ["Ca", "4e", 0.4615, 0.236, 0.1468], ["Ga", "4e", 0.1749, 0.554, 0.1392], ["Ga", "4e", 0.2356, 0.059, 0.3698], ["Ga", "4e", 0.2898, 0.6096, 0.6177], ["Ga", "4e", 0.3011, 0.0951, 0.8907], ["O", "4e", 0.029, 0.5285, 0.825], ["O", "4e", 0.1362, 0.7426, 0.0702], ["O", "4e", 0.2085, 0.0703, 0.044], ["O", "4e", 0.2317, 0.2454, 0.2856], ["O", "4e", 0.2753, 0.0848, 0.5411], ["O", "4e", 0.2752, 0.587, 0.303], ["O", "4e", 0.3723, 0.5633, 0.7819], ["O", "4e", 0.4871, 0.6639, 0.5525]], "relaxed_in": "r²SCAN", "starting_structure": "a measured one from the Crystallography Open Database"}, "values": {"electron_frohlich_coupling": 2.17, "electron_polaron_binding_meV": 122, "electron_polaron_mass_m_e": 0.59, "hole_frohlich_coupling": null, "hole_polaron_binding_meV": null, "hole_polaron_mass_m_e": null, "mean_longitudinal_polar_phonon_meV": 55}, "ground_state": {"method": "r²SCAN", "program": "dft", "energy_above_hull_meV_per_atom": 1, "magnetic_order": "none"}, "notes_on_the_results": {"notes": ["ε∞ is 3.25 and ε₀ is 10.5, and 1/ε∞ − 1/ε₀, as a mean over directions, is 0.213. The longitudinal polar modes that screen most lie between 24 and 96 meV. One mean stands for them only roughly.", "Electrons, at Γ: the conductivity mass is 0.38, and α uses ⟨√m⟩² = 0.38. Summed over the polar modes, α is 2.17, and with a mean phonon of 55 meV the length √(ħ/2mω) is 13.5 Å. The polaron is bound by 122 meV, and its mass is 0.59.", "Holes, at Γ: the conductivity mass is 30, and α uses ⟨√m⟩² = 16, over 2 bands. Summed over the polar modes, α is 14.03, and with a mean phonon of 54 meV the length √(ħ/2mω) is 2.1 Å. The polaron is bound by 1290 meV, and its mass is 20000. The bands' mixing, which is left out, would make the polaron heavier. By direction and band, the masses run from about 1.7 to 49 or more, so one mass stands for them only roughly. The polaron's binding and mass are unsure, since so strongly coupled a carrier may well trap itself and hop, which a large polaron's model doesn't describe. Many carriers would lie further from the edge than the band was followed, so the conductivity mass and the polaron's mass are rough. None of these numbers for the holes counts as a value, since in some directions their band turns back short of the energy at which its mass is fitted, so that the fitted masses jump from one direction to the next.", "Each band within 0.12 eV of an edge is calculated out to 0.4 Å⁻¹ from it, and interpolated smoothly between the calculated directions. The conductivity mass is from the carriers' mean squared speed in those bands, by Boltzmann's weights. Their kT is set to two fifths of the phonons' energy, so that a parabolic band's current would be carried at that energy.", "For the coupling and the range of masses, a band is taken as a parabola in each direction, which understates α and the polaron's mass where it flattens further out. Where it doesn't reach the phonons' energy, the parabola is fitted where it comes nearest to that, and is rough. In the coupling, a split-off band counts by its Boltzmann factor at 300 K, or is left out if it's over 0.04 eV away and flat in some direction. A polaron's mass is the conductivity mass times the factor that Feynman's whole solution gives for the ellipsoid that best fits its band."]}, "run_times": {"this_property": ["r²SCAN DFPT Γ-point phonons, permittivity and Born charges with their ground state (56 atoms, 18 k-points, further k-points of its own for the field's response): 12 min on 16 vCPUs (AMD EPYC).", "r²SCAN single point with band energies (56 atoms, 18 k-points, bands at 105 k-points): 97 s on 16 vCPUs (AMD EPYC).", "Together these used 3.6 vCPU-hours."]}}